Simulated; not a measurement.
{"formula": "Sr2SnSb4", "space_group": "P-4m2", "property": "electric field gradients and quadrupole couplings", "method": {"name": "r²SCAN+rVV10", "program": "dft", "known_error": "In our tests on 74 crystals, 83 quadrupole couplings of various elements lay typically 10% from the measured ones, and within 25% four times in five, though small ones can be far off."}, "notes": ["The gradients are for atoms at rest. Vzz is the tensor's principal value of largest size. A coupling is the size of eQVzz/h, for the isotope's tabulated quadrupole moment Q (Stone, IAEA, INDC(NDS)-0833, 2021). A site's number counts its element's sites in the structure's order.", "Spin–orbit coupling is left out, which can move the gradients at and beside Sn and Sb. In our tests it moved some heavy elements' by next to nothing, and Bi's in Bi₂Se₃ by over half."], "caution": "Some of these results are doubtful; see the notes after them.", "values": {"sites": {"Sr": {"Vzz_1e21_V_per_m2": -2.16, "asymmetry": 0.22, "isotope": "87Sr", "quadrupole_coupling_size_MHz": 15.9, "highest_NQR_line_MHz": 2.64}, "Sn": {"Vzz_1e21_V_per_m2": 0.18, "asymmetry": 0.0}, "Sb1": {"Vzz_1e21_V_per_m2": -50.6, "asymmetry": 0.0, "Vzz_axis": "along c", "isotope": "121Sb", "quadrupole_coupling_size_MHz": 664, "highest_NQR_line_MHz": 199}, "Sb2": {"Vzz_1e21_V_per_m2": -42.3, "asymmetry": 0.0, "Vzz_axis": "along c", "isotope": "121Sb", "quadrupole_coupling_size_MHz": 555, "highest_NQR_line_MHz": 167}, "Sb3": {"Vzz_1e21_V_per_m2": -42.7, "asymmetry": 0.18, "Vzz_axis": "at right angles to c", "isotope": "121Sb", "quadrupole_coupling_size_MHz": 561, "highest_NQR_line_MHz": 167}}}, "structure": {"cell": {"a": 4.417, "c": 11.617}, "sites": [["Sr", "2g", 0, 0.5, 0.2744], ["Sn", "1a", 0, 0, 0], ["Sb", "1c", 0.5, 0.5, 0.5], ["Sb", "1d", 0, 0, 0.5], ["Sb", "2g", 0, 0.5, 0.8443]], "relaxed_in": "r²SCAN+rVV10", "starting_structure": "a calculated one from the Alexandria database"}, "ground_state": {"method": "r²SCAN+rVV10", "program": "dft", "energy_above_hull_meV_per_atom": 63, "magnetic_order": "none"}, "notes_on_the_results": {"notes": ["At Sb1, a coarser mesh of k-points changes the gradient by 5%.", "At Sb2, a coarser mesh of k-points changes the gradient by 6%.", "By Löwdin's projections, Sb1's p orbital along the axis of Vzz holds 1.51 electrons, and the two across it 0.96 each on average; Sb2's p orbital along the axis of Vzz holds 1.45 electrons, and the two across it 0.98 each on average; Sb3's p orbital along the axis of Vzz holds 1.52 electrons, and the two across it 1.06 each on average. These counts move charge from anions to cations, so they compare only between sites with like neighbours, and to about 0.03 electron. In our tests such counts followed large changes of a gradient, but not always those of about 10%.", "At Sr and Sn, a coarser mesh of k-points may change the gradient by up to a quarter, or by 0.04 × 10²¹ V/m² where it is small."]}, "run_times": {"this_property": ["r²SCAN+rVV10 single point with electric field gradients, 2 runs (7 atoms): 18 s (800 k-points) and 22 s (1,690 k-points) on 16 vCPUs (Intel Xeon).", "r²SCAN+rVV10 single point (7 atoms, 384 k-points): 42 s on 4 vCPUs (Intel Xeon).", "Together these used 13 vCPU-minutes."]}}